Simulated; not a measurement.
{"formula": "GeF3", "space_group": "Fm-3m", "property": "band gap", "method": {"name": "HSE06, without phonons or spin–orbit coupling, but for the values that name the coupling", "program": "dft", "known_error": "In our tests on ten ionic halides to which it gave 4 to 6 eV, HSE06 was 1.1 to 2.6 eV narrower than the measured band gap."}, "caution": "The crystal's structure or ground state is in some doubt; see the notes after the results.", "values": {"band_gap_eV": 5.16, "gap_type": "indirect", "valence_top_at": "X", "conduction_bottom_at": "L", "least_direct_gap_eV": 5.81, "least_direct_gap_at": "L", "band_gap_with_spin_orbit_eV": 5.15}, "structure": {"cell": {"a": 8.053}, "sites": [["Ge", "4a", 0, 0, 0], ["Ge", "4b", 0.5, 0.5, 0.5], ["F", "24e", 0.2241, 0, 0]], "relaxed_in": "r²SCAN", "starting_structure": "a calculated one, made by putting other elements into a structure from the Materials Project or the Crystallography Open Database and relaxing it with the learned potential PET-OMat"}, "ground_state": {"method": "r²SCAN", "program": "dft", "energy_above_hull_meV_per_atom": 34, "band_gap_eV": 4.28, "magnetic_order": "none"}, "notes_on_the_results": {"notes": ["The gap with spin–orbit coupling is HSE06's, less the 0.01 eV that the coupling takes from the gap in r²SCAN on this structure.", "The remaining notes are on the crystal's structure and ground state.", "Only estimates put some other structures of this formula higher, so one may still be lower. They rest partly on a stored DFT result in the DFT code's r²SCAN+rVV10, shifted by a fit to the scale of the DFT code's r²SCAN, and partly on a structure that a learned potential relaxed, and DFT didn't."]}, "run_times": {"this_property": ["HSE06 single point (8 atoms, 4×4×4 k-mesh): 7 s on 16 vCPUs (AMD EPYC).", "r²SCAN+SOC single point with band energies (8 atoms, 4×4×4 k-mesh, with a search for the band edges over many further k-points): 6 s on 16 vCPUs (AMD EPYC).", "Together these used 3.5 vCPU-minutes.", "Of these, the runs added for a study of the band edges with spin–orbit coupling (methods run: r²SCAN+SOC) used 96 vCPU-seconds.", "A calculation may also rest on runs that weren't added for it."]}}